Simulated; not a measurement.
{"formula": "Ca3Ga9Ge2", "space_group": "Immm", "property": "optical response and colour of a metal", "method": {"name": "r²SCAN", "program": "dft", "known_error": "In our tests on 21 metals, its reflectance near 633 nm missed the measured one by 4 percentage points in the median, but by 19 to 28 in copper, TiN and AuAl₂, and in an earlier test by 38 in VN."}, "notes": ["The spectrum is that of independent particles, without local fields or spin–orbit coupling. The free electrons' damping isn't calculated, but taken as 0.1 eV. The transitions between bands are smeared by 0.1 eV, and their lifetimes, which would smooth peaks and dips, are left out.", "A reflectance is a flat surface's at normal incidence, and the colour is that of its mirror reflection in daylight. They and ε are means over polarisations. The film is free-standing and has that mean ε, and the sunlight is AM1.5G. The sphere is far smaller than the wavelength, and a value for a range is a mean over photon energy. The dip is the lowest clear local minimum from 390 to 750 nm, and its place is only rough.", "The lowest plasmon is taken as the first energy at which ε₁ rises through zero with an ε₂ under 2, or under 5 if that zero is sharp. The strongest peak of energy loss can lie far higher. Over 8 eV ε₁ often grazes zero, so the plasmon can be many eV wide, and another zero could have counted. Its energy hasn't been tested against measurement."], "structure": {"cell": {"a": 4.365, "b": 9.934, "c": 12.912}, "sites": [["Ca", "2a", 0, 0, 0], ["Ca", "4i", 0, 0, 0.3182], ["Ga", "2d", 0.5, 0, 0.5], ["Ga", "8l", 0, 0.2702, 0.1497], ["Ga", "8l", 0, 0.3741, 0.3369], ["Ge", "4h", 0, 0.2164, 0.5]], "relaxed_in": "r²SCAN", "starting_structure": "a calculated one from the Alexandria database"}, "values": {"unscreened_plasma_energy_of_free_electrons_eV": 4.73, "least_unscreened_plasma_energy_over_polarisations_eV": 4.57, "polarisation_of_plasmon_and_onset": "none, as they are those of the mean ε", "lowest_plasmon_eV": 13.64, "interband_onset_eV": null, "reflectance_percent": {"450 nm": 62, "550 nm": 63, "633 nm": 65, "650 nm": 66}, "permittivity_at_633_nm": {"ε1": -7.8, "ε2": 25}, "dip_in_reflectance": {"wavelength_nm": 480, "reflectance_percent": 61}, "interband_ε2": {"0.5 eV": 139, "0.75 eV": 79, "1 eV": 47, "1.25 eV": 33, "1.5 eV": 29, "2 eV": 24, "3 eV": 21, "5 eV": 5.3}, "plasmonic_quality_−ε1/ε2_at_633_nm": 0.32, "colour_CIELAB": {"L*": 84, "a*": 2, "b*": 1, "C*": 2}, "sunlight_absorbed_by_an_opaque_piece_percent": 30, "daylight_through_a_10_nm_film_percent": 18, "width_of_hyperbolic_range_eV": 0.0, "absorption_of_a_small_sphere_in_water_um2_per_um3": {"400 to 700 nm": 11, "700 to 1350 nm": 3.6}, "mean_interband_ε2_from_800_to_2500_nm": 58}, "ground_state": {"method": "r²SCAN", "program": "dft", "energy_above_hull_meV_per_atom": 100, "magnetic_order": "none"}, "notes_on_the_results": {"notes": ["The free electrons' plasma energy is 4.73 eV (4.8 along a, 4.6 along b and 4.8 along c). With the transitions between bands, the lowest plasmon lies at 13.64 eV, where the mean ε₁ rises through zero and ε₂, with the free electrons' part, is 0.13.", "The mean ε₂ of the transitions between bands is already over 1 at 0.3 eV, the lowest energy that is looked at, so no onset is given. A clear window, in which it stays under 1 just above the plasmon, is looked for only where the plasmon lies under 5 eV.", "At 633 nm, by axis, ε is −11 + 23i along a, 2.1 + 31i along b and −15 + 21i along c. Depending on the polarisation, it reflects 66% along a, 59% along b and 70% along c, a contrast of 11 points.", "The absorption of a small sphere of it in water has no strong, clear peak between 0.5 and 5 eV, but rises to 74 μm² per μm³ by 5 eV. The sphere's plasmon needs ε₁ near −3.5 and a small ε₂.", "From 1.36 eV to 2.07 eV, ε₁ is negative for one polarisation and positive for another. But to count as hyperbolic it has to be larger in size than ε₂ in both, and no such range is 0.05 eV wide. Within that stretch it comes nearest at 1.64 eV, where ε is −17 + 27i along a, 6.2 + 28i along b and −22 + 29i along c."]}, "run_times": {"this_property": ["r²SCAN single point with independent-particle optics (14 atoms, 288 k-points, 144-point k-mesh for the optics, 185 bands, k·p interpolation between the k-points): 52 s on 16 vCPUs (AMD EPYC)."]}}